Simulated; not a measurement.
{"formula": "Ag2Sc2PaS6", "space_group": "C2/m", "property": "relaxed structure and formation energy", "method": {"name": "r²SCAN", "program": "dft", "known_error": "On compounds of Pa to Cm in our tests, with or without rVV10, it missed over 50 measured formation enthalpies by 0.07 to 0.08 eV per atom and 147 volumes by 2.2% on average. Its competing phases and elements may have used any of our builds. Put on one zero, their energies agreed within 0.13 meV per atom in nine of ten, but about one magnetic run in fifty ended in another state."}, "notes": ["The values with spin–orbit coupling rest on a further run, with no atom moved and the spins started along c. All the others leave it out. With Pa to Cm we haven't tested the coupling's effect on the formation energy against measurement, and it can differ much between functionals and between programs.", "The hull is built from a list of measured and predicted phases of these elements, in the same method. Most of those were relaxed by a learned potential and then loosely by DFT, which in a few left the potential's cell as it was.", "In our tests the cohesive energies of 22 transition metals missed by 0.4 eV per atom on average, and a compound carries its elements' errors in proportion.", "In our tests the cohesive energies of Th to Cm missed by up to 1 eV per atom.", "A label such as S1 counts that element's sites, in the structure's order.", "Our list of phases has no other structure of this formula, so none was compared.", "Few compounds of Pa have been made, so a missing competing phase is likelier than usual.", "A partly filled 5f shell has several states in r²SCAN, and a calculation can end in one that is up to 0.1 eV per atom above the lowest, with another gap and another ranking of the magnetic orders.", "The moments on protactinium are the spins alone, without the orbital moment, which opposes the spin and is usually as large or larger. The real moments on protactinium, and their order, may be quite different, or they may vanish.", "Protactinium has no stable isotope, so this crystal is radioactive.", "Its gap is called direct or indirect in the zone of the magnetic cell, which is twice as large as the crystal's primitive cell and folds its bands. r²SCAN puts the filled 5f levels of protactinium too high and the empty ones too low, so the real gap may be much wider than r²SCAN's.", "r²SCAN can choose the wrong magnetic order, or give one to a crystal that really has none."], "values": {"formation_energy_eV_per_atom": -1.532, "energy_above_hull_meV_per_atom": 54, "cohesive_energy_eV_per_atom": 4.98, "band_gap_eV": 0.4, "gap_is_direct": false, "least_direct_gap_eV": 0.51, "density_g_per_cm3": 4.86, "volume_Å3_per_atom": 22.65, "magnetic_order": "antiferromagnetic", "kind_of_order_is_decided_in_this_method": true, "net_moment_μB_per_formula_unit": 0.0, "formation_energy_with_spin_orbit_eV_per_atom": -1.532, "band_gap_with_spin_orbit_eV": 0.31, "dimensions_of_bonding": 3, "is_polar": false, "nearest_neighbours_Å": {"Ag–S": 2.5, "Sc–S": 2.6, "Pa–S": 2.7}, "neighbours": {"Ag": "6 S (2 at 2.50, 2 at 2.94 and 2 at 3.39 Å, the nearest two 153° apart) and 1 Ag at 2.93 Å", "Sc": "6 S (4 at 2.60 and 2 at 2.61 Å) [ScS₆ octahedron, angles 83 to 94°]", "Pa": "6 S (2 at 2.70 and 4 at 2.73 Å) [PaS₆ octahedron, angles 83 to 97°]", "S1": "2 Sc at 2.60 Å, 1 Pa at 2.70 Å and 2 Ag at 2.94 Å", "S2": "2 Ag at 2.50 and 3.39 Å, 2 Sc at 2.60 and 2.61 Å and 1 Pa at 2.73 Å"}, "shortest_distances_of_other_pairs_Å": {"Ag–Pa": 3.56, "Sc–Sc": 3.81, "Sc–Pa": 3.84}, "lowest_mixture_of_other_formulas": [{"formula": "Sc2S3", "space_group": "Fddd", "share_of_atoms": 0.455, "formation_energy_eV_per_atom": -2.197, "structure_is_from": "the Materials Project"}, {"formula": "AgPaS3", "space_group": "Cmcm", "share_of_atoms": 0.455, "formation_energy_eV_per_atom": -1.292, "structure_is_from": "our own calculations"}, {"formula": "Ag", "share_of_atoms": 0.091}], "energy_above_that_mixture_meV_per_atom": 54}, "structure": {"cell": {"a": 6.675, "b": 11.618, "c": 6.497, "beta": 98.54}, "sites": [["Ag", "4g", 0, 0.1261, 0], ["Sc", "4h", 0, 0.3361, 0.5], ["Pa", "2c", 0, 0, 0.5], ["S", "4i", 0.3118, 0, 0.2778], ["S", "8j", 0.2036, 0.1757, 0.7195]], "relaxed_in": "r²SCAN", "before_relaxation": {"source": "a calculated one from the Alexandria database", "space_group": "C2/m", "cell": {"a": 6.705, "b": 11.567, "c": 6.641, "beta": 95.13}, "sites": [["Ag", "4g", 0, 0.1238, 0], ["Sc", "4h", 0, 0.338, 0.5], ["Pa", "2c", 0, 0, 0.5], ["S", "4i", 0.3187, 0, 0.2861], ["S", "8j", 0.1903, 0.1741, 0.7111]]}}, "notes_on_the_results": {"notes": ["DFT reaches this structure both by itself and after a learned potential has taken the relaxation's first steps. No distortion of lower symmetry was looked for, except any that an order of spins or orbitals brings, so the crystal may be unstable against one.", "Through its 6 S, Ag shares edges with 3 Ag, 4 Sc and 2 Pa, and corners with 4 Sc and 2 Pa. Through its 6 S, Sc shares edges with 4 Ag, 3 Sc and 3 Pa, and corners with 4 Ag. Through its 6 S, Pa shares edges with 4 Ag and 6 Sc, and corners with 4 Ag.", "The formation energy is relative to fcc Ag, hcp Sc (ferromagnetic in r²SCAN, unlike the real metal; the moments lower that metal by about 40 meV per Sc atom), tetragonal Pa and orthorhombic S₈.", "Spin–orbit coupling changes the gap by at most a third, and on average narrows the direct gaps by under a third of the least one, so the bands are taken not to be inverted by it."]}, "run_times": {"relaxation_and_ground_state": ["The learned potential PET-MAD, first guess at the structure, which DFT may not use (11 atoms): 11 s on 4 vCPUs (AMD EPYC).", "r²SCAN single point, 6 runs (11 atoms): from 10 s (45 k-points, light settings) to 29 s (36 k-points, spin-polarised) on 4 vCPUs (Intel Xeon), summing to 2.0 min.", "r²SCAN single point, 10 runs (spin-polarised): from 12 s (11 atoms, 180 k-points) to 66 s (22 atoms, 96 k-points) on 16 vCPUs, summing to 4.0 min.", "r²SCAN relaxation, 2 runs (11 atoms, spin-polarised): 26 s (80 k-points, 6 steps) and 28 s (60 k-points, 7 steps) on 16 vCPUs (Intel Xeon).", "r²SCAN single point with band energies, 3 runs (22 atoms, spin-polarised): from 24 s (30 k-points, bands at 9 k-points) to 77 s (96 k-points, bands at 78 k-points) on 16 vCPUs (Intel Xeon), summing to 2.9 min.", "r²SCAN+SOC single point with band energies, 2 runs (22 atoms, 30 k-points): 81 s (with a search for the band edges over many further k-points) and 86 s (bands at 9 k-points) on 16 vCPUs (Intel Xeon).", "Together these used 3.0 vCPU-hours."]}}